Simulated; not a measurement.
{"formula": "Hf2NiN", "space_group": "Cmcm", "property": "Bader charges", "method": {"name": "r²SCAN, with Bader's analysis of the density", "program": "our DFT code", "known_error": "In our tests on over 100 crystals, our DFT code's and VASP's mean charges of an element differed by 0.01 e in the median, and by about 0.3 e at most, in perchlorates, where our DFT code's match a calculation with all the electrons."}, "notes": ["Sites are numbered by element in the order of the structure's list, and are given only where an element's atoms differ by 0.05 e or more.", "A Bader charge is not an oxidation state: in a salt it's usually smaller, and in an alloy it also counts how the atoms share the space.", "Our own script averages the atoms' charges, and gives any maximum of the density on a bond between two like atoms of a non-metal or metalloid to those atoms.", "Electrons between the atoms, as in an electride, count as an atom's unless the density has a maximum there.", "The values leave out spin–orbit coupling."], "values": {"mean_charges_e": {"Hf": 1.6, "Ni": -1.23, "N": -1.97}, "charges_of_unlike_sites_e": {"Hf1": 1.64, "Hf2": 1.55}, "mean_basin_volumes_Å3": {"Hf": 13.6, "Ni": 16.8, "N": 11.8}}, "structure": {"cell": {"a": 3.186, "b": 15.847, "c": 4.419}, "sites": [["Hf", "4c", 0, 0.0895, 0.25], ["Hf", "4c", 0, 0.2959, 0.25], ["Ni", "4c", 0, 0.4601, 0.25], ["N", "4c", 0, 0.6976, 0.25]], "relaxed_in": "r²SCAN", "starting_structure": "a calculated one, made by putting other elements into a structure from the Materials Project or the Crystallography Open Database and relaxing it with the learned potential PET-OMat"}, "ground_state": {"method": "r²SCAN", "program": "our DFT code", "energy_above_hull_meV_per_atom": 91, "magnetic_order": "none"}, "run_times": {"this_property": ["Our DFT code, r²SCAN single point with Bader charges (8 atoms, 972 k-points): 1.9 min on 4 vCPUs (Intel Xeon)."]}}